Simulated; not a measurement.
{"formula": "MnInF3", "space_group": "Pm-3m", "property": "altermagnetism and spin splitting", "method": {"name": "r²SCAN+U (U = 1.7 eV on Mn)", "program": "dft", "known_error": "Its classing of a given order agreed with a second analysis for all 137 antiferromagnets in our tests, so it is as sure as the calculated order and structure."}, "notes": ["In the calculated order, spins are opposed in all of the Mn–Mn pairs at 4.24 Å and in none at 6.00 Å. The real crystal's pattern can be another.", "The remaining notes are on the crystal's structure and ground state.", "In our tests on five chlorides and bromides, the gap in r²SCAN with a U was up to 1.5 eV too narrow. We have tested no fluoride, whose gap may be several eV too narrow.", "r²SCAN+U can choose the wrong magnetic order, or give one to a crystal that really has none."], "caution": "The crystal's structure or ground state is in some doubt; see the notes after the results.", "values": {"is_altermagnet": false, "largest_spin_moment_within_a_sphere_μB": 4.25}, "structure": {"cell": {"a": 4.24}, "sites": [["Mn", "1a", 0, 0, 0], ["In", "1b", 0.5, 0.5, 0.5], ["F", "3d", 0.5, 0, 0]], "relaxed_in": "r²SCAN+U (U = 1.7 eV on Mn)", "starting_structure": "a calculated one from the Materials Project"}, "ground_state": {"method": "r²SCAN+U", "program": "dft", "energy_above_hull_meV_per_atom": 60, "magnetic_order": "antiferromagnetic"}, "notes_on_the_results": {"notes": ["It isn't an altermagnet, since a translation takes one spin's atoms to the other's, which makes the two spins' bands the same at every k-point. None of the orders that were searched is one.", "The remaining notes are on the crystal's structure and ground state.", "Another structure of this formula, one from the Materials Project in space group R3m, lies 7 meV per atom below the crystal."]}}